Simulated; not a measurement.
{"what": "Modifying a surface, as before an etch: added F, on bare β-Mo₂N(001)", "coverage": "8 F atoms in the cell, which is 5.5 per nm², or 1 for each (1×1) cell of the unreconstructed face", "series": "The coverage changes, through 1, 4, 8, 12, 16, 24 and 32 in the cell.", "method": "Plane-wave PAW DFT in our DFT code, with a smooth cutoff centred on 570 eV, a Γ-centred 3×3 mesh, a dipole correction, and Gaussian smearing of 0.2 eV, extrapolated to zero. Slabs and gases were relaxed in r²SCAN+rVV10. RPBE and rev-vdW-DF2 are single points on the r²SCAN+rVV10 structures and lattice, and of those only rev-vdW-DF2 has dispersion. The cell keeps the untreated lattice, so a modified layer can be strained. Energies have no zero-point, thermal or spin–orbit terms, and none is a barrier. Each slab's energy had a search for lower electronic states, spin-polarised ones included. Each gas is the lowest of a few shapes, in each functional's own lowest spin, which needn't be the measured ground state.", "starting_surface": "Mo₆₄N₃₂, over 144.3 Å². The slab was cut from the bulk crystal, with 4 atomic layers. The lowest 2 are held at the bulk's places. The best arrangements from annealing with the learned potential PET-MAD-S were at most 0.01 eV lower in DFT. In r²SCAN+rVV10 this slab is slightly lower with weak magnetic moments, which may be an artefact of the functional.", "search": "Basin hopping with short anneals, on the learned potentials PET-MAD-XS and PET-MAD-S (1.6), which have no spin, tried 13,207 structures, with the added atoms on the surface, in its bonds and beneath it. The surface's own atoms could move, but none was added or lost. A structure didn't count if a molecule had come off, if two like added atoms had bonded, if one lay among the held atoms, or if it stood over 6 Å above the starting top. DFT calculated 8 of them and relaxed 3, with PET-MAD-S choosing the optimiser's steps. 8 others went uncalculated, for want of time. The lowest in this cell needn't be the real surface's form, nor one that it can reach.", "known_errors": "This surface's values haven't been checked against measurements. On elemental metals, r²SCAN+rVV10 overbound 14 measured adatoms by a mean 12% of their bonds (0.41 eV), and RPBE erred by 5%. Against nine measured enthalpies of reactions among main-group gases, the bare electronic energies were off by a mean 2% (0.16 eV) in r²SCAN+rVV10, 8% in RPBE, 5% in rev-vdW-DF2 and 2% in HSE06. Against four of tungsten's fluorides, which also lack spin–orbit coupling, r²SCAN+rVV10 overbound by a mean 7% (0.9 eV). Removal energies haven't been checked against measurements, and aren't etch rates. They can jump by several eV between coverages, with how well the hole heals. Of about 1,600 whose remaining atoms another calculation also reached, a fifth were over 10% lower with the rest in its lowest known form. RPBE's removal energies can be far below the others'. In one test each on Si, TiN and HfO₂, relaxing the slabs in RPBE at its own volume raised them by 1, 5 and 19% (up to 0.65 eV), which closed under a fifth of that difference. A second search, twice as hard and from another seed, ended over 0.05 eV a cell above or below the first in 3 of 78 plain overlayers, and in 33 of 76 rebuilt layers. Those 33 differed by a median 3% of the mean reaction energy (0.04 eV), and four by over 10%. On the same structures and one k-point, VASP differed from our DFT code by a mean 0.7% in both 173 reaction energies (0.01 eV) and 100 removal energies (0.03 eV).", "doubts": ["Some of these results are doubtful; see the notes after them."], "lowest_structure_in_r²SCAN+rVV10": "The added atoms lie on the surface, and break none of its back bonds.", "reaction_energies_eV (negative is downhill)": [{"reaction": "1/2 F₂(g) → F(surface)", "mean_from_the_starting_surface": {"r²SCAN+rVV10": -4.2, "RPBE": -3.6, "rev-vdW-DF2": -3.93}, "methods_on_its_sign": "they agree", "mean_from_4_to_8_in_the_cell": {"r²SCAN+rVV10": -4.07, "RPBE": -3.4, "rev-vdW-DF2": -3.79}}, {"reaction": "F(g) → F(surface)", "mean_from_the_starting_surface": {"r²SCAN+rVV10": -5.06, "RPBE": -4.57, "rev-vdW-DF2": -5.1}, "methods_on_its_sign": "they agree"}, {"reaction": "HF(g) → F(surface) + 1/2 H₂(g)", "mean_from_the_starting_surface": {"r²SCAN+rVV10": -1.39, "RPBE": -0.9, "rev-vdW-DF2": -1.22}, "methods_on_its_sign": "they agree"}], "taking_off_an_atom": {"about": "The energy to take one atom of the surface into the gas, alone or with ligands from within 5 Å. PET-MAD-S ranked up to 12 unlike atoms that have enough within that reach, mostly with only their own and the nearest others, and DFT relaxed what the easiest of those left behind. That had no further search, so each value is an upper bound on its reaction's energy in this cell. A lone atom was taken from a modified site. Bonds and moves are net changes, since a like atom can drop into the hole. Only these products were tried.", "from_this_surface": [{"leaves_as": "MoF(g)", "its_unpaired_electrons_in_r²SCAN+rVV10": 5, "energy_eV": {"r²SCAN+rVV10": 6.98, "RPBE": 6.05, "rev-vdW-DF2": 7.54}, "methods_on_the_sign": "they agree", "bonds_cut": {"Mo–N": 3}, "its_ligands": "It had 1 of its 1 ligand already.", "atoms_tried": 6, "largest_move_of_the_rest_Å": 0.23, "doubts": ["Some of these results are doubtful; see the notes after them."], "notes_on_the_results": {"doubts": ["It's magnetic in r²SCAN+rVV10 (7.6 μB over all atoms) but hardly or not at all in RPBE, so that may be r²SCAN's known excess of magnetism."]}}, {"leaves_as": "MoF₆(g)", "its_unpaired_electrons_in_r²SCAN+rVV10": 0, "energy_eV": {"r²SCAN+rVV10": 7.94, "RPBE": 5.46, "rev-vdW-DF2": 7.22}, "methods_on_the_sign": "they agree", "bonds_cut": {"Mo–F": 7, "Mo–N": 3}, "its_ligands": "It had 1 of its 6 ligands, and took 5 from other atoms.", "atoms_tried": 1, "largest_move_of_the_rest_Å": 0.34, "doubts": ["Some of these results are doubtful; see the notes after them."], "notes_on_the_results": {"doubts": ["It's magnetic in r²SCAN+rVV10 (8.0 μB over all atoms) but hardly or not at all in RPBE, so that may be r²SCAN's known excess of magnetism."]}}, {"leaves_as": "NF₃(g)", "its_unpaired_electrons_in_r²SCAN+rVV10": 0, "energy_eV": {"r²SCAN+rVV10": 13.37, "RPBE": 11.03, "rev-vdW-DF2": 12.59}, "methods_on_the_sign": "they agree", "bonds_cut": {"Mo–F": 5, "Mo–N": 5}, "net_bonds_gained_by_the_rest": {"Mo–F": -2}, "its_ligands": "It had none of its 3 ligands, and took 3 from other atoms.", "atoms_tried": 2, "largest_move_of_the_rest_Å": 1.4, "doubts": ["Some of these results are doubtful; see the notes after them."], "notes_on_the_results": {"doubts": ["It's magnetic in r²SCAN+rVV10 (7.7 μB over all atoms) but hardly or not at all in RPBE, so that may be r²SCAN's known excess of magnetism."]}}], "from_the_starting_surface": [{"leaves_as": "Mo(g)", "its_unpaired_electrons_in_r²SCAN+rVV10": 6, "energy_eV": {"r²SCAN+rVV10": 6.78, "RPBE": 6.46, "rev-vdW-DF2": 7.76}, "methods_on_the_sign": "they agree", "bonds_cut": {"Mo–N": 3}, "atoms_tried": 3, "largest_move_of_the_rest_Å": 0.22, "doubts": ["Some of these results are doubtful; see the notes after them."], "notes_on_the_results": {"doubts": ["It's magnetic in r²SCAN+rVV10 (8.7 μB over all atoms) but hardly or not at all in RPBE, so that may be r²SCAN's known excess of magnetism.", "In r²SCAN+rVV10 the program warned of: unconfirmed state.", "In RPBE the program warned of: unconfirmed state.", "In rev-vdW-DF2 the program warned of: unconfirmed state."]}}]}, "the_modified_layer": {"about": "All in r²SCAN+rVV10, as means over each group. For the surface's own atoms, two numbers are the values before and after the modification. Bonds are judged by distance. A back bond joins two of the starting surface's atoms, other than H and terminal groups, and counts as broken once it's 25% longer or another atom has gone into it. ICOHP (more negative for a stronger covalent bond, and not a bond energy) and the bond order ICOBI come from our DFT code's own, still provisional projection, and compare only between bonds of the same elements. Bader's charges are left out where their basins are in doubt. Löwdin's depend on the projection, and show only trends.", "added_atoms": [{"atoms": "4 F, bonded to 2 Mo", "height_over_those_Å": 1.63, "Bader_charge_e": -0.7, "Löwdin_charge_e": -0.5, "F–Mo": {"length_Å": 2.189, "range_Å": [2.03, 2.34], "ICOHP_eV": -2.52, "ICOBI": 0.3}}, {"atoms": "4 F, bonded to 1 Mo", "height_over_those_Å": 1.86, "Bader_charge_e": -0.64, "Löwdin_charge_e": -0.44, "F–Mo": {"length_Å": 1.881, "ICOHP_eV": -5.82, "ICOBI": 0.68}}], "lowest_and_highest_added_atom_over_the_starting_top_Å": [1.29, 1.67], "mean_distance_to_the_nearest_like_added_atom_Å": {"F": 3.17}, "the_surface's_atoms": [{"atoms": "12 Mo, bonded to 1 F of the added atoms", "rise_Å": 0.04, "Bader_charge_e": [0.83, 1.18], "change_of_Löwdin_charge_e": 0.25, "back_bonds_an_atom": {"before": 3.3, "kept": 3.3}, "kept_back_bonds": {"to": "Mo, N", "length_Å": [2.227, 2.239], "ICOHP_eV": [-3.56, -3.44], "ICOBI": [0.597, 0.562]}}], "broken_back_bonds_in_the_cell": 0, "the_cell's_net_and_summed_absolute_moments_μB": {"before": [2.09, 7.2], "after": [0.01, 7.5], "note": "7.0 of that last sum lies on the held atoms at the slab's back, and not in the modified layer."}}, "levels_eV": {"work_function_before_and_after": {"r²SCAN+rVV10": [3.79, 5.7], "RPBE": [3.61, 5.44], "rev-vdW-DF2": [4.12, 5.85]}, "its_change": {"r²SCAN+rVV10": 1.91, "RPBE": 1.83, "rev-vdW-DF2": 1.73}}, "other_structures": {"others_that_r²SCAN+rVV10_relaxed_to_within_0.01_to_0.2_eV_a_cell": 0, "some_with_other_sites_or_bonds (which needn't be the next lowest)": [{"r²SCAN+rVV10_energy_above_this_one_eV_a_cell": 1.16, "added_atoms": "8 F bonded to 2 Mo. Broken bonds of the surface's own: 0."}, {"r²SCAN+rVV10_energy_above_this_one_eV_a_cell": 1.52, "added_atoms": "7 F bonded to 2 Mo; 1 F bonded to 1 Mo. Broken bonds of the surface's own: 3. New ones: 3."}]}, "structure": {"about": "Relaxed in r²SCAN+rVV10, in Cartesian Å, and without its 48 deepest atoms.", "cell": [[12.014, 0.0, 0.0], [0.0, 12.014, 0.0], [0.0, 0.0, 26.0]], "added": ["F 4.55 4.64 10.03", "F 10.54 10.66 10.03", "F 10.55 4.64 10.03", "F 4.53 10.66 10.03", "F 0.17 1.95 9.65", "F 6.18 1.95 9.65", "F 6.18 7.96 9.65", "F 0.17 7.96 9.65"], "others": ["N 2.96 8.96 8.38", "N 8.97 8.96 8.38", "N 8.97 2.95 8.38", "N 2.96 2.95 8.38", "Mo 4.37 4.45 8.17", "Mo 10.38 10.46 8.17", "Mo 4.37 10.46 8.17", "Mo 10.38 4.45 8.17", "Mo 7.45 1.62 8.10", "Mo 1.44 7.62 8.10", "Mo 1.44 1.62 8.10", "Mo 7.45 7.62 8.10", "N 12.01 5.93 8.02", "N 6.00 5.93 8.02", "N 6.00 11.94 8.02", "N 12.01 11.94 8.02", "Mo 4.62 1.54 7.95", "Mo 10.63 1.54 7.95", "Mo 10.63 7.54 7.95", "Mo 4.62 7.54 7.95", "Mo 1.49 4.54 7.90", "Mo 7.50 4.54 7.90", "Mo 7.50 10.54 7.90", "Mo 1.49 10.54 7.90", "Mo 9.01 12.00 6.30", "Mo 3.00 5.99 6.30", "Mo 3.00 12.00 6.30", "Mo 9.01 5.99 6.30", "Mo 5.97 3.01 6.29", "Mo 11.98 3.01 6.29", "Mo 5.97 9.02 6.29", "Mo 11.98 9.02 6.29", "Mo 3.02 8.97 6.21", "Mo 9.03 2.97 6.21", "Mo 3.02 2.97 6.21", "Mo 9.03 8.98 6.21", "N 1.50 7.50 6.09", "N 7.51 1.49 6.09", "N 7.51 7.50 6.08", "N 1.51 1.49 6.08", "N 4.50 4.51 6.07", "N 10.51 10.52 6.07", "N 4.50 10.52 6.07", "N 10.51 4.51 6.07", "Mo 12.01 6.01 5.96", "Mo 6.00 12.01 5.96", "Mo 6.00 6.01 5.96", "Mo 12.01 12.01 5.96"]}, "notes_on_the_results": {"doubts": ["It's magnetic in r²SCAN+rVV10 (7.5 μB over all atoms) but hardly or not at all in RPBE, so that may be r²SCAN's known excess of magnetism.", "Of the starting surface: It's magnetic in r²SCAN+rVV10 (7.2 μB over all atoms) but hardly or not at all in RPBE, so that may be r²SCAN's known excess of magnetism."]}, "run_times": ["r²SCAN+rVV10 relaxation of the starting surface in our DFT code, with other functionals' single points (96 atoms): 3,302 s on 32 vCPUs (AMD EPYC).", "r²SCAN+rVV10 relaxations of a gas in our DFT code, with other functionals' single points, 8 runs (1 to 7 atoms): 29 to 3,183 s each on 8 vCPUs (AMD EPYC, Intel Xeon).", "relaxations with the treatment undone, on the learned potential PET-MAD-S (1.6): 33 s on 32 vCPUs (Intel Xeon 6975P-C).", "r²SCAN+rVV10 relaxations of the surfaces that products leave behind, in our DFT code, with other functionals' single points (95 atoms): 12,346 s on 32 vCPUs (AMD EPYC).", "basin hopping on the learned potentials PET-MAD-XS and PET-MAD-S (1.6), 2 runs (104 atoms): 1,507 to 1,729 s each on 16 vCPUs (AMD EPYC).", "r²SCAN+rVV10 relaxations of a coverage's candidates in our DFT code, with other functionals' single points (104 atoms): 26,832 s on 60 vCPUs (Intel Xeon).", "r²SCAN+rVV10 relaxations of the surfaces that products leave behind, in our DFT code, with other functionals' single points (100 atoms): 10,669 s on 60 vCPUs (AMD EPYC).", "a look for atoms to remove, on the learned potential PET-MAD-S (1.6): 26 s on 32 vCPUs (AMD EPYC 9755)."]}